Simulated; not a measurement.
{"formula": "CsLuS2", "space_group": "R-3m", "property": "effective masses", "method": {"name": "r²SCAN+rVV10 without spin–orbit coupling or phonons, as the bare bands' conductivity masses, averaged over each edge's carriers at 300 K", "program": "The DFT code and BoltzTraP2 26.3.1", "known_error": "In our tests against HSE06 with spin–orbit coupling, r²SCAN's mean masses were 8% off for the electrons of 12 semiconductors and 13% off for the holes of nine, which were mostly too light."}, "notes": ["A carrier's mass is the harmonic mean over directions.", "The distance to the next band is the least at one k-point, among the states within 0.1 eV of the edge.", "Spin–orbit coupling splits a degenerate valence top, and can make the holes' density-of-states mass lighter.", "Coordinates of k are in the reciprocal axes of the conventional cell.", "The remaining notes are on the crystal's structure and ground state.", "The gap in r²SCAN+rVV10 is typically 20 to 30% too narrow, by our tests."], "values": {"electron_mass_mₑ": 0.44, "electron_masses_by_direction_mₑ": {"in the ab plane": 0.41, "along c": 0.54}, "electron_density_of_states_mass_mₑ": 1.1, "effective_density_of_conduction_states_at_300_K_per_cm3": 2.9e+19, "conduction_bottom_at": "zone-boundary point k = (0, 0.5, 1)", "distance_to_the_next_conduction_band_eV": 1.97, "hole_mass_mₑ": 0.86, "hole_masses_by_direction_mₑ": {"in the ab plane": 0.61, "along c": 5.0}, "hole_density_of_states_mass_mₑ": 1.8, "effective_density_of_valence_states_at_300_K_per_cm3": 6e+19, "valence_top_at": "Γ", "distance_to_the_next_valence_band_eV": 0.0}, "structure": {"cell": {"a": 3.97, "c": 23.994}, "sites": [["Cs", "3a", 0, 0, 0], ["Lu", "3b", 0, 0, 0.5], ["S", "6c", 0, 0, 0.2267]], "relaxed_in": "r²SCAN+rVV10", "starting_structure": "a calculated one from the Materials Project"}, "ground_state": {"method": "r²SCAN+rVV10", "program": "dft", "energy_above_hull_meV_per_atom": 0, "magnetic_order": "none"}, "notes_on_the_results": {"notes": ["Two bands meet at the valence top."]}, "run_times": {"this_property": ["r²SCAN+rVV10 single point with band energies, 7 runs (4 atoms, 100 k-points): from 5 s (bands at 1 k-point) to 12 s (bands at 256 k-points) on 4 vCPUs (AMD EPYC), summing to 69 s.", "BoltzTraP2, band interpolation and Boltzmann transport (4 atoms, 4 bands, 768 irreducible k-points): 60 s on 4 vCPUs (AMD EPYC).", "Together these used 8.6 vCPU-minutes."]}}